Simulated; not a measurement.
{"formula": "ZnS", "space_group": "P3m1", "property": "spin–orbit splittings at the band edges", "method": {"name": "r²SCAN with spin–orbit coupling", "program": "dft", "known_error": "In our tests on 11 semiconductors with no atom heavier than tellurium, r²SCAN's split-off energies were typically 5% under the measured ones (in Carrier and Wei, arXiv:cond-mat/0403409), while its gaps are usually too narrow, and its spin splittings have had only one test against measurement (Sakano et al., arXiv:1205.3005)."}, "notes": ["The bands, and so the gap, were made self-consistent with spin–orbit coupling, with no atom moved.", "The remaining notes are on the crystal's structure and ground state.", "The gap in r²SCAN is typically 20 to 30% too narrow, by our tests."], "structure": {"cell": {"a": 3.81, "c": 62.266}, "sites": [["Zn", "1a", 0, 0, 0], ["Zn", "1a", 0, 0, 0.1001], ["Zn", "1a", 0, 0, 0.2002], ["Zn", "1a", 0, 0, 0.3501], ["Zn", "1a", 0, 0, 0.5001], ["Zn", "1a", 0, 0, 0.6501], ["Zn", "1a", 0, 0, 0.8], ["Zn", "1b", "1/3", "2/3", 0.1501], ["Zn", "1b", "1/3", "2/3", 0.3001], ["Zn", "1b", "1/3", "2/3", 0.45], ["Zn", "1b", "1/3", "2/3", 0.5501], ["Zn", "1b", "1/3", "2/3", 0.7], ["Zn", "1b", "1/3", "2/3", 0.8499], ["Zn", "1b", "1/3", "2/3", 0.95], ["Zn", "1c", "2/3", "1/3", 0.0501], ["Zn", "1c", "2/3", "1/3", 0.2501], ["Zn", "1c", "2/3", "1/3", 0.4001], ["Zn", "1c", "2/3", "1/3", 0.6001], ["Zn", "1c", "2/3", "1/3", 0.75], ["Zn", "1c", "2/3", "1/3", 0.9], ["S", "1a", 0, 0, 0.0626], ["S", "1a", 0, 0, 0.1627], ["S", "1a", 0, 0, 0.3126], ["S", "1a", 0, 0, 0.4625], ["S", "1a", 0, 0, 0.6126], ["S", "1a", 0, 0, 0.7625], ["S", "1a", 0, 0, 0.9625], ["S", "1b", "1/3", "2/3", 0.1126], ["S", "1b", "1/3", "2/3", 0.2626], ["S", "1b", "1/3", "2/3", 0.4125], ["S", "1b", "1/3", "2/3", 0.5126], ["S", "1b", "1/3", "2/3", 0.6626], ["S", "1b", "1/3", "2/3", 0.8125], ["S", "1b", "1/3", "2/3", 0.9126], ["S", "1c", "2/3", "1/3", 0.0125], ["S", "1c", "2/3", "1/3", 0.2127], ["S", "1c", "2/3", "1/3", 0.3626], ["S", "1c", "2/3", "1/3", 0.5626], ["S", "1c", "2/3", "1/3", 0.7125], ["S", "1c", "2/3", "1/3", 0.8625]], "relaxed_in": "r²SCAN", "starting_structure": "a calculated one from the Materials Project"}, "values": {"r²SCAN_gap_without_the_coupling_eV": 2.72, "r²SCAN_gap_with_the_coupling_eV": 2.7, "valence_top_at": "Γ", "conduction_bottom_at": "Γ", "valence_spin_splitting_meV": 0, "valence_spin_splitting_coefficient_α_eV_Å": "under 0.05", "conduction_spin_splitting_meV": 0, "conduction_spin_splitting_coefficient_α_eV_Å": "under 0.05"}, "measured": ["Measured on ZnS (zinc blende, F-43m): band gap 3.68 eV (direct, bulk).", "Measured on ZnS (phase not stated): band gap 3.68 eV (bulk, approximate value).", "Measured on ZnS (F-43m): band gap 3.7 eV (295 K, optical transmission)."], "ground_state": {"method": "r²SCAN", "program": "dft", "energy_above_hull_meV_per_atom": 0, "magnetic_order": "none"}, "notes_on_the_results": {"notes": ["Without the coupling, the conduction edge at Γ has three levels within 198 meV. With it, the second pair of levels there lies 175 meV higher than the first, and the third 198 meV higher. The closest fit to one threefold level has a split-off energy of under 1 meV. That doesn't count as a value, since unrelated levels can fit so small an energy by chance.", "Without the coupling, the valence edge isn't a threefold level that lies clear of the other bands, so it gets no split-off energy.", "Spins at the valence edge: the band's two branches lie within 1 meV of each other. Near Γ they have no splitting that is linear in k, or one with a coefficient under 0.05 eV Å.", "Spins at the conduction edge: the band's two branches lie within 1 meV of each other. Near Γ they have no splitting that is linear in k, or one with a coefficient under 0.05 eV Å."]}, "run_times": {"this_property": ["r²SCAN+SOC single point with band energies (40 atoms, 36 k-points, with a search for the band edges over many further k-points): 3.1 min on 16 vCPUs (AMD EPYC)."]}}